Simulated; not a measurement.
{"formula": "SrSnF6", "space_group": "Fm-3m", "property": "doping limits", "method": {"name": "r²SCAN supercells of the charged native defects, at one k-point, corrected for their size, and set against HSE06's band edges", "program": "VASP 6.6.1, with our DFT code for the band edges and the permittivity, and pydefect 0.10.1 for the correction", "known_error": "Where two crystals' limits differed by 0.75 eV or more, the one with the lower value had reached the higher measured carrier density in 26 of 26 p-type pairs, mostly against three oxides, and 36 of 47 n-type ones, and in wide gaps the limits can be too hopeful by 0.7 eV or more."}, "notes": ["A limit is the Fermi level at which the first of these native defects costs nothing, and says nothing of whether a dopant dissolves or is shallow. The growth may be as rich in F as the element is at 0 K, and isn't limited by the hot gas.", "The remaining notes are on the crystal's structure and ground state.", "The gap of a halide in r²SCAN is typically 25 to 35% too narrow, by our tests."], "caution": "Some of these results are doubtful; see the notes after them.", "structure": {"cell": {"a": 8.756}, "sites": [["Sr", "4a", 0, 0, 0], ["Sn", "4b", 0.5, 0.5, 0.5], ["F", "24e", 0.275, 0, 0]], "relaxed_in": "r²SCAN", "starting_structure": "a calculated one, made by putting other elements into a structure from the Materials Project or the Crystallography Open Database and relaxing it with the learned potential PET-OMat"}, "values": {"host_band_gap_eV": 8.1, "p_type_limit_above_valence_band_eV": 1.04, "n_type_limit_below_conduction_band_eV": 1.09, "growth_for_these_limits": "the best for each doping", "are_only_lower_bounds": true}, "ground_state": {"method": "r²SCAN", "program": "our DFT code", "energy_above_hull_meV_per_atom": 16, "magnetic_order": "none"}, "notes_on_the_results": {"notes": ["The limits are from vacancies of Sr, Sn and F; the vacancy of a whole SnF₆ ion; interstitial Sr, Sn and F; the antisites F on Sr, F on Sn, Sr on F, Sn on F, Sn on Sr and Sr on Sn. Net charges are in brackets, with any spin. With its electrons paired, each is taken at its usual charges, or, if it has none, at growing charges of both signs, up to one that is too great for it, and beyond 4 only as far as its ions' full charges lead. Unpaired electrons are tried where one of those states has a level for them. A listed state needn't be the defect's stable one anywhere in the gap, and at a high charge may include carriers that the host traps beside it. No molecular ion was calculated as an interstitial. The supercell has 48 atoms, and its images lie 10.7 Å apart. There, at one mean-value k-point, away from Γ, VASP relaxed 70 defect structures with PBEsol, and then, with r²SCAN, each defect's best at each charge that it held. A relaxation stops, often at its first step in the second functional, once it is predicted to gain under 4 meV more in the first or 8 meV in the second, and that gain is counted. One that runs out of steps may have up to 50 meV left. The size correction (after Kumagai and Oba) uses a static permittivity of 4.3.", "Aligned by the mean electrostatic potential, HSE06's valence-band top lies 1.13 eV below r²SCAN's, and its conduction-band bottom 0.24 eV above r²SCAN's, whose gap is 6.72 eV with the supercell's settings. These values leave out spin–orbit coupling, which hardly changes the ground state's gap. The chemical potentials are bounded by the crystal's competing phases, calculated in our DFT code with r²SCAN at 0 K. Any lower form of its own formula is ignored.", "p-type limit: 1.04 eV, counted from the valence-band top into the gap. With the Fermi level there, interstitial Sr (2+) and Sn on Sr (2+) cost nothing. This is in the growth that favours p-type doping most, with chemical potentials, counted from the elements at 0 K, of −13.17 eV for Sr, −13.38 eV for Sn and 0.00 eV for F, in equilibrium with F₂.", "In that growth, with the Fermi level at the valence-band top, the formation energies, in the order in which the donors would pin it, are −2.07 eV for interstitial Sr (2+), −2.07 eV for Sn on Sr (2+), −0.49 eV for interstitial F (+), −0.41 eV for the SnF₆ vacancy (2+), 0.00 eV for the F vacancy (+), 2.84 eV for Sr on F (2+, spin 1/2), 1.61 eV for F on Sr (+, spin 1), 4.19 eV for interstitial Sn (2+), 2.45 eV for Sn on Sr (+, spin 1/2), 3.13 eV for F on Sn (+, spin 1), 8.67 eV for Sn on F (2+, spin 1/2), 4.33 eV for interstitial Sr (+, spin 1/2), 9.46 eV for interstitial Sn (+, spin 1/2) and 12.30 eV for Sn on F (+). For interstitial Sn (4+), interstitial Sn (3+), F on Sn (3+), F on Sn (2+), Sr on F (+), Sr on F (3+), Sn on F (3+) and Sn on F (5+) there is only a rough estimate from PBEsol, by which each would pin the Fermi level later. Interstitial Sr (2+) has 12 F at 2.72 to 2.79 Å.", "n-type limit: 1.09 eV, counted from the conduction-band bottom into the gap. With the Fermi level there, interstitial F (−) costs nothing. This is in the growth that favours n-type doping most, with chemical potentials, counted from the elements at 0 K, of −6.23 eV for Sr, −0.74 eV for Sn and −3.26 eV for F, in equilibrium with solid Sr₂SnF₈ from Alexandria and solid SrSn₂F₆ (structure by analogy). The limit depends on how stable solid Sr₂SnF₈ and solid SrSn₂F₆ really are, for which only a predicted structure was used.", "In that growth, with the Fermi level at the conduction-band bottom, the formation energies, in the order in which the acceptors would pin it, are −1.09 eV for interstitial F (−), −0.97 eV for the Sr vacancy (2−), −0.69 eV for the Sn vacancy (4−), 0.12 eV for the F vacancy (−), 2.48 eV for the Sn vacancy (3−, spin 1/2), 3.84 eV for F on Sr (3−), 2.82 eV for F on Sr (2−, spin 1/2), 6.05 eV for F on Sn (3−), 3.16 eV for Sn on F (−), 4.20 eV for the Sr vacancy (−, spin 1/2), 4.52 eV for Sr on Sn (−, spin 1/2), 7.17 eV for F on Sr (−) and 14.70 eV for F on Sn (−, spin 1). Where a defect costs more at a greater charge, by these energies it never takes that charge with the Fermi level in the gap. For a lower form of F on Sr (3−), a lower form of F on Sn (3−), F on Sn (5−), F on Sn (2−), F on Sn (4−), Sr on F (−), Sr on Sn (2−), a lower form of Sn on F (−) and Sn on F (3−) there is only a rough estimate from PBEsol, by which each would pin the Fermi level later. Interstitial F (−) has 1 Sn at 2.09 Å, 2 F at 2.44 Å and 2 Sr at 2.84 to 2.94 Å, and 2 F atoms have moved 0.9 Å away from it.", "HSE06 often falls short in a gap this wide. DD-RSH-CAM, a hybrid whose exact exchange follows the crystal's screening in r²SCAN, puts the band edges 13.6 eV apart, by our DFT code and without spin–orbit coupling. With its edges in place of HSE06's, the same defects would give a p-type limit of 5.02 eV and an n-type limit of 2.65 eV. That can't be trusted across so large a difference, but the limits from HSE06 are probably too hopeful.", "F on Sr (3+), F on Sr (2+) and F on Sn (4+) are left out, since each doesn't hold that charge here, and takes electrons from the valence band or from distant atoms. The Sn vacancy (5−) and Sr on F (3−) are left out, since each doesn't hold that charge here, and gives electrons to the conduction band or to distant atoms. Whether a defect holds a charge was tested only in PBEsol or r²SCAN, so a state that is left out might be held with the Fermi level between r²SCAN's band edge and HSE06's. The p-type limit lies beyond r²SCAN's own band edge, so such a state could pin the Fermi level sooner. One of the runs for each of F on Sn (+, spin 1), F on Sn (3+), F on Sn (−, spin 1) and F on Sn (5−) gave no usable energy, so a cheaper form may have been missed.", "A self-trapped hole in the perfect crystal, which isn't counted here, costs nothing with the Fermi level 1.79 eV above the valence-band top, so by this method it pins the Fermi level there first.", "A self-trapped electron in the perfect crystal, which isn't counted here, costs nothing with the Fermi level 1.11 eV below the conduction-band bottom, so by this method it pins the Fermi level there first.", "The remaining notes are on the crystal's structure and ground state.", "The crystal lies 16 meV per atom above another structure of this formula, one from our own calculations in space group P4_2/m."]}, "run_times": {"this_property": ["Our DFT code, HSE06 single point (8 atoms, 3×3×3 k-mesh): 7 s on 16 vCPUs (AMD EPYC).", "Our DFT code, r²SCAN single point with band energies (8 atoms, 5×5×5 k-mesh, bands at 4 k-points): 7 s on 4 vCPUs (AMD EPYC).", "Our DFT code, r²SCAN DFPT Γ-point phonons, permittivity and Born charges with their ground state (8 atoms, 4×4×4 k-mesh, further k-points of its own for the field's response): 36 s on 4 vCPUs (AMD EPYC).", "pydefect, finite-size charge corrections, 101 runs: 1 to 3 s each on 4 vCPUs, summing to 3.5 min.", "Our DFT code, r²SCAN DFPT permittivity and Born charges with their ground state (8 atoms, 4×4×4 k-mesh, further k-points of its own for the field's response): 17 s on 4 vCPUs (AMD EPYC).", "Our DFT code, RPA@r²SCAN dielectric matrix at one q-point with its ground state (8 atoms, 4 k-points, 700 empty bands, 150 eV screening cutoff): 11 s on 16 vCPUs (Intel Xeon).", "Our DFT code, DD-RSH-CAM single point (8 atoms, 3×3×3 k-mesh): 12 s on 16 vCPUs (Intel Xeon).", "Its runs, timed or not, include those on the perfect crystal, and any on an element, but not those behind its hull of competing phases."]}}